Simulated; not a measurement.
{"formula": "La2BiN", "space_group": "P4/nmm", "property": "phonon spectrum", "method": {"name": "harmonic phonons by finite displacements in r²SCAN+rVV10", "program": "Our DFT code for the forces and phonopy 4.13 for the interpolation, with our own scripts for the force constants and sums", "known_error": "In our tests of r²SCAN, 11 of 136 crystals with a measured structure had an imaginary mode, and in 7 crystals whose lowest mode was at 20i to 73i cm⁻¹, VASP's lay within 9 cm⁻¹ of it."}, "notes": ["The force constants are from frozen waves at 7 distinct wavevectors, on a superlattice that is at least 13 Å across. The softest waves were calculated again with more k-points.", "The electrons are smeared by 0.15 eV, which weakens any anomaly that comes from the Fermi surface.", "The zone's boundary is listed only where a wave doubles the cell.", "In a metal an imaginary mode can depend on the functional: in our test on a compound without moments, one of about 70i cm⁻¹ in r²SCAN was a real 75 in PBEsol.", "The k-points can move a metal's low modes far: in our tests a denser mesh raised one by half in one metal, and made a large imaginary one real in another.", "The dispersion's lines are in the reciprocal axes of the conventional cell, and run from Γ up to the wave that doubles the primitive cell. A point with * is interpolated, which is least sure for the lowest branches, and can make a real mode imaginary.", "A negative frequency is an imaginary one.", "The vibrations are calculated without spin–orbit coupling, which can shift them with such heavy atoms."], "caution": "Some of these results are doubtful; see the notes after them.", "values": {"has_imaginary_modes": true, "most_imaginary_frequency_cm-1": -37, "most_imaginary_at": "Z", "highest_frequency_cm-1": 527, "optical_frequencies_at_gamma_cm-1": [-14, -14, 54, 54, 72, 80, 83, 95, 95, 95, 95, 126, 128, 128, 171, 202, 202, 218, 218, 459, 479], "frequencies_at_zone_boundary_cm-1": {"Z": [-37, -37, 22, 22, 56, 56, 56, 67, 81, 84, 92, 92, 102, 102, 118, 118, 134, 165, 197, 197, 228, 228, 485, 527], "A": [25, 25, 61, 61, 61, 61, 68, 68, 91, 91, 98, 98, 110, 110, 122, 122, 192, 192, 301, 301, 415, 415, 430, 430], "M": [25, 25, 54, 54, 61, 61, 67, 67, 86, 86, 108, 108, 116, 116, 117, 117, 191, 191, 293, 293, 399, 399, 437, 437], "X": [57, 57, 73, 73, 79, 79, 80, 80, 83, 83, 99, 99, 115, 115, 136, 136, 162, 162, 231, 231, 370, 370, 435, 435], "R": [66, 66, 71, 71, 73, 73, 79, 79, 82, 82, 110, 110, 115, 115, 130, 130, 161, 161, 231, 231, 362, 362, 455, 455]}, "dispersion_cm-1": {"(ζ, 0, 0)": {"ζ = 0": [-14, -14, 0, 0, 0, 54, 54, 72, 80, 83, 95, 95, 95, 95, 126, 128, 128, 171, 202, 202, 218, 218, 459, 479], "ζ = 1/8*": [9, 25, 25, 32, 38, 62, 66, 71, 81, 83, 95, 96, 99, 99, 129, 130, 143, 168, 203, 227, 227, 251, 453, 474], "ζ = 1/4*": [29, 45, 48, 57, 61, 69, 78, 81, 83, 85, 94, 98, 103, 108, 130, 138, 151, 168, 207, 242, 291, 311, 438, 464], "ζ = 3/8*": [45, 61, 63, 63, 74, 75, 83, 84, 84, 88, 94, 103, 104, 121, 125, 146, 151, 168, 217, 243, 351, 353, 427, 451], "ζ = 1/2": [57, 57, 73, 73, 79, 79, 80, 80, 83, 83, 99, 99, 115, 115, 136, 136, 162, 162, 231, 231, 370, 370, 435, 435]}, "(ζ, ζ, 0)": {"ζ = 0": [-14, -14, 0, 0, 0, 54, 54, 72, 80, 83, 95, 95, 95, 95, 126, 128, 128, 171, 202, 202, 218, 218, 459, 479], "ζ = 1/8*": [11, 17, 40, 47, 51, 54, 71, 82, 83, 83, 95, 99, 100, 101, 132, 138, 143, 165, 218, 235, 243, 279, 447, 470], "ζ = 1/4*": [26, 40, 53, 56, 67, 75, 78, 82, 86, 91, 100, 104, 107, 109, 115, 152, 153, 169, 251, 266, 341, 357, 423, 459], "ζ = 3/8*": [27, 54, 56, 60, 64, 67, 69, 76, 84, 87, 100, 103, 108, 114, 117, 136, 179, 185, 281, 287, 385, 405, 412, 451], "ζ = 1/2": [25, 25, 54, 54, 61, 61, 67, 67, 86, 86, 108, 108, 116, 116, 117, 117, 191, 191, 293, 293, 399, 399, 437, 437]}, "(0, 0, ζ)": {"ζ = 0": [-14, -14, 0, 0, 0, 54, 54, 72, 80, 83, 95, 95, 95, 95, 126, 128, 128, 171, 202, 202, 218, 218, 459, 479], "ζ = 1/8*": [-22, -22, 15, 15, 17, 54, 54, 73, 80, 84, 94, 94, 97, 97, 127, 127, 127, 170, 201, 201, 220, 220, 462, 487], "ζ = 1/4*": [-30, -30, 20, 20, 33, 55, 55, 72, 80, 85, 93, 93, 99, 99, 124, 124, 129, 168, 199, 199, 224, 224, 471, 505], "ζ = 3/8*": [-35, -35, 22, 22, 48, 56, 56, 70, 81, 85, 93, 93, 101, 101, 120, 120, 132, 166, 198, 198, 227, 227, 481, 520], "ζ = 1/2": [-37, -37, 22, 22, 56, 56, 56, 67, 81, 84, 92, 92, 102, 102, 118, 118, 134, 165, 197, 197, 228, 228, 485, 527]}}, "density_of_states": {"bin_width_cm-1": 40, "percent_of_modes": [4, 27, 28, 10, 6, 3, 5, 2, 2, 4, 3, 5, 1, 0], "percent_imaginary": 0.3}, "mean_frequency_cm-1": null, "zero_point_energy_meV_per_atom": null, "vibrational_entropy_J_per_K_mol_atoms": null, "isochoric_heat_capacity_J_per_K_mol_atoms": null}, "structure": {"origin_choice": 2, "cell": {"a": 4.81, "c": 9.498}, "sites": [["La", "2a", 0.75, 0.25, 0], ["La", "2c", 0.25, 0.25, 0.3269], ["Bi", "2c", 0.25, 0.25, 0.6995], ["N", "2c", 0.25, 0.25, 0.0884]], "relaxed_in": "r²SCAN+rVV10", "starting_structure": "a calculated one from the Materials Project"}, "ground_state": {"method": "r²SCAN+rVV10", "program": "our DFT code", "energy_above_hull_meV_per_atom": 0, "magnetic_order": "none"}, "notes_on_the_results": {"notes": ["There are imaginary modes at 2 of the 7 wavevectors that were calculated. The lowest calculated mode is 37i cm⁻¹ at Z. It has 51% of its kinetic energy on Bi, 35% on La and 14% on N, and moves the atoms mostly perpendicular to c. N moves furthest. So the crystal, as calculated, would distort at 0 K, unless zero-point motion prevents it. Heat can make such a structure stable, which harmonic phonons can't show.", "The sums over the modes don't count as values, since they need every mode to be real. With every imaginary mode, which is 0.3% of all, taken as a real one of the same size, the sums over the zone give a mean frequency of 157 cm⁻¹, a zero-point energy of 29.1 meV per atom, and at 298 K an entropy of 39.6 and a heat capacity of 23.3 J/(K·mol of atoms).", "It's calculated as a metal, without LO–TO splitting, so if the real crystal has a gap, the top of each band of modes may be too low.", "The remaining notes are on the crystal's structure and ground state.", "The ground state's bands, in r²SCAN+rVV10, touch or overlap only slightly, and that functional can close a real gap.", "Spin–orbit coupling takes the ground state's density of states at the Fermi level from 0.06 to 0.10 per eV per atom."]}, "run_times": {"this_property": ["Our DFT code, r²SCAN+rVV10 single point (8 atoms, 512 k-points): 28 s on 4 vCPUs (AMD EPYC).", "Our DFT code, r²SCAN+rVV10 single point, 45 runs: from 17 s (8 atoms, 1,600 k-points) to 4.3 min (32 atoms, 128 k-points) on 16 vCPUs (AMD EPYC), summing to 83 min.", "phonopy, phonon spectrum and thermal properties from given force constants (8 atoms): 2 s on 4 vCPUs (AMD EPYC).", "phonopy, phonon density of states from given force constants (8 atoms): 2 s on 4 vCPUs (AMD EPYC).", "phonopy, phonon dispersion from given force constants (8 atoms): 2 s on 4 vCPUs (AMD EPYC).", "Together these used 22 vCPU-hours."]}}